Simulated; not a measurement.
{"formula": "Fe2P5O15", "space_group": "Pc", "property": "Bader charges", "method": {"name": "r²SCAN+U (U = 2.5 eV on Fe), with Bader's analysis of the density", "program": "our DFT code", "known_error": "In our tests on over 100 crystals, our DFT code's and VASP's mean charges of an element differed by 0.01 e in the median, and by about 0.3 e at most, in perchlorates, where our DFT code's match a calculation with all the electrons."}, "notes": ["Sites are numbered by element in the order of the structure's list, and are given only where an element's atoms differ by 0.05 e or more.", "A Bader charge is not an oxidation state: in a salt it's usually smaller, and in an alloy it also counts how the atoms share the space.", "Our own script averages the atoms' charges, and gives any maximum of the density on a bond between two like atoms of a non-metal or metalloid to those atoms.", "The remaining notes are on the crystal's structure and ground state.", "In our tests on oxides, the gap in r²SCAN with a U missed measured ones by 0.5 eV on average, and was about as often too wide as too narrow.", "r²SCAN+U can choose the wrong magnetic order, or give one to a crystal that really has none."], "caution": "The crystal's structure or ground state is in some doubt; see the notes after the results.", "structure": {"cell": {"a": 5.257, "b": 8.056, "c": 13.409, "beta": 106.85}, "sites": [["Fe", "2a", 0, 0.2091, 0], ["Fe", "2a", 0.1402, 0.2146, 0.4382], ["P", "2a", 0.0694, 0.4339, 0.2231], ["P", "2a", 0.4262, 0.3196, 0.8608], ["P", "2a", 0.5779, 0.0249, 0.3244], ["P", "2a", 0.563, -0.008, 0.6069], ["P", "2a", 0.7194, 0.3261, 0.5777], ["O", "2a", 0.133, 0.3284, 0.1436], ["O", "2a", 0.2184, 0.2873, 0.9129], ["O", "2a", 0.3062, 0.4363, 0.7615], ["O", "2a", 0.2756, 0.0311, 0.5511], ["O", "2a", 0.4013, 0.1275, 0.3678], ["O", "2a", 0.4585, 0.1536, 0.7963], ["O", "2a", 0.4355, 0.3602, 0.5194], ["O", "2a", 0.5693, 0.0947, 0.213], ["O", "2a", 0.6949, 0.3773, 0.919], ["O", "2a", 0.7256, 0.1587, 0.644], ["O", "2a", 0.7045, 0.1134, 0.0509], ["O", "2a", 0.8119, 0.4537, 0.6702], ["O", "2a", 0.8685, 0.0194, 0.3856], ["O", "2a", 0.9178, 0.3097, 0.5186], ["O", "2a", 1.0065, 0.3567, 0.3153]], "relaxed_in": "r²SCAN+U (U = 2.5 eV on Fe)", "starting_structure": "a calculated one from the Materials Project"}, "values": {"mean_charges_e": {"Fe": 1.85, "P": 3.89, "O": -1.54}, "charges_of_unlike_sites_e": {"Fe1": 1.59, "Fe2": 2.1, "O1": -1.53, "O2": -1.54, "O3": -1.6, "O4": -1.52, "O5": -1.53, "O6": -1.61, "O7": -1.48, "O8": -1.6, "O9": -1.52, "O10": -1.6, "O11": -1.54, "O12": -1.59, "O13": -1.52, "O14": -1.5, "O15": -1.49}, "mean_basin_volumes_Å3": {"Fe": 8.9, "P": 2.8, "O": 15.8}}, "ground_state": {"method": "r²SCAN+U", "program": "our DFT code", "energy_above_hull_meV_per_atom": 28, "magnetic_order": "ferrimagnetic", "kind_of_order_is_decided_in_this_method": false}, "notes_on_the_results": {"notes": ["The remaining notes are on the crystal's structure and ground state.", "The crystal's relaxation moved far from the starting structure.", "The magnetic order is undecided, since the lowest states are too close to rank with confidence."]}, "run_times": {"this_property": ["Our DFT code, r²SCAN+U single point with Bader charges (44 atoms, 96 k-points, spin-polarised): 3.4 min on 16 vCPUs (AMD EPYC)."]}}